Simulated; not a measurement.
{"formula": "U2Am3O10", "space_group": "C2/m", "property": "magnetic ground state among collinear orders", "method": {"name": "r²SCAN+U (U = 1 eV on uranium)", "program": "dft", "known_error": "On oxides and halides of Ce and uranium we have tested it on only two measured magnets, which are too few to give its error."}, "notes": ["The moments are spins alone, and a site's is that within a sphere whose radius is about 0.4 of its atom's shortest bond.", "A label such as Am1 counts that element's sites, in the structure's order.", "The values with spin–orbit coupling rest on a further run, with no atom moved and the spins started along c. All the others leave it out. A small change in an actinide's spin doesn't show that the coupling matters little.", "The polarisation is averaged over about 0.1 eV.", "Nearly all the compounds of Am from which the hull is built are copies of like elements' compounds, so a missing competing phase is likelier than usual.", "A partly filled 5f shell has several states in r²SCAN, and a calculation can end in one that is up to 0.1 eV per atom above the lowest, with another gap and another ranking of the magnetic orders. In our tests against measurement, r²SCAN bound trivalent americium too weakly, by about 0.8 eV for each Am atom, and tetravalent by 0.4. So it can make americium divalent where it really isn't."], "caution": "Some of these results are doubtful; see the notes after them.", "values": {"magnetic_order": "ferromagnetic", "kind_of_order_is_decided_in_this_method": true, "net_moment_μB_per_formula_unit": 19.0, "magnetisation_T": 1.11, "site_moments_μB": {"U": 0.96, "Am1": 5.28, "Am2": 5.23, "O1": -0.05, "O2": -0.08, "O3": -0.09}, "spin_polarisation_at_fermi_level_percent": 100, "whole_band_gap_of_the_insulating_spin_eV": 3.52, "with_spin_orbit": {"sizes_of_spin_moments_μB": {"U": 0.91, "Am": 5.03}, "net_spin_moment_μB_per_formula_unit": 18.35}, "without_it_on_the_same_k_points": {"sizes_of_spin_moments_μB": {"U": 0.96, "Am": 5.25}, "net_spin_moment_μB_per_formula_unit": 19.0}, "list_of_orders": [{"order": "parallel spins", "energy_meV_per_magnetic_atom": 0}, {"order": "spins opposed in all of the Am2–Am2 pairs at 3.72 Å, all of the Am1–U pairs at 3.75 Å and none of the Am2–U pairs at 3.76 Å", "energy_meV_per_magnetic_atom": 17.0}, {"order": "spins opposed in half of the Am2–Am2 pairs at 3.72 Å, half of the Am1–U pairs at 3.75 Å and half of the Am2–U pairs at 3.76 Å", "energy_meV_per_magnetic_atom": 20}, {"order": "Am opposed to U (spins opposed in none of the Am2–Am2 pairs at 3.72 Å, all of the Am1–U pairs at 3.75 Å and all of the Am2–U pairs at 3.76 Å)", "energy_meV_per_magnetic_atom": 37}]}, "structure": {"cell": {"a": 11.914, "b": 5.408, "c": 8.463, "beta": 133.2}, "sites": [["U", "4i", 0.1979, 0, 0.7969], ["Am", "2a", 0, 0, 0], ["Am", "4i", 0.3993, 0, 0.5971], ["O", "4h", 0, 0.2346, 0.5], ["O", "8j", 0.1046, 0.249, 0.8931], ["O", "8j", 0.2042, 0.2574, 0.2911]], "relaxed_in": "r²SCAN+U (U = 1 eV on uranium)", "starting_structure": "a guess, made by putting other elements into another crystal's structure, with its cell estimated from like compounds, by learned potentials and a fit to DFT's volumes"}, "ground_state": {"method": "r²SCAN+U", "program": "dft", "energy_above_hull_meV_per_atom": 8}, "notes_on_the_results": {"notes": ["By their coarse meshes of k-points, the list's energies can be several meV off.", "The moments on uranium and americium are the spins alone, without the orbital moment, which opposes the spin and is usually as large or larger. The real moments on uranium and americium, and their order, may be quite different, or they may vanish.", "This is the lowest state found from 28 collinear starts. The list's distances and energies, per U or Am atom, are from rougher runs with fewer k-points, on the structure relaxed from parallel spins. With the two compared states relaxed and with the full k-points, the best other state lies 15.9 meV per U or Am atom higher. The list leaves out further states, from +21 up.", "The electrons with a U may settle in several states, and this is the lowest that a search found in this cell.", "It is a half-metal, with its gap in the minority spin. r²SCAN puts the filled 5f levels of americium too high and the empty ones too low, which can close a gap, and then makes its magnetic order and spin polarisation unreliable. Such salts are usually insulators, so the real crystal may well have a gap."]}}